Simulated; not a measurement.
{"material": "amorphous Hf₅₀Mg₅₀ oxynitride with 45% N", "family": "amorphous high-κ oxides", "design": {"base": "Hf", "second": "Mg", "second_percent": 50, "third": null, "third_percent": 0, "fourth": null, "fourth_percent": 0, "nitrogen": 45}, "nominal_atomic_percent": {"Hf": 22.48, "Mg": 22.48, "N": 24.77, "O": 30.28}, "method": "The learned potential PET-MAD-S 1.6 cooled 6 melts of about 99 atoms (starting temperature 4100 to 4400 K) at 91 to 850 K/ps, with its pressure corrected to DFT's, to 45% of their starting temperature, and then to 300 K in a few ps. r²SCAN+rVV10 then relaxed each glass's atoms and volume at 0 K. Springs kept the hot anions from pairing. So fast a quench leaves more disorder than a real glass has, and the composition may really crystallise or unmix. VASP then calculated the cells in r²SCAN+rVV10 at one k-point, without spin. A cell counts as relaxed if no force is over 0.15 eV/Å. A learned potential proposes how the ions follow a strain or a field, and directions in which it slides are pinned. That can leave one cell's modulus a fifth too high. The moduli are Voigt's averages, an upper bound. Neighbours are counted within 1.32 times the cation's usual distance to its three nearest anions, and their means are over the cations. The mean bond length averages each kind of bond's median. The formation energy is from the elements' crystals and molecules, whose runs had their own cutoff and k-meshes, with no correction. The electrons' responses are plain r²SCAN's. The spectrum is of independent electrons on a finer mesh, with the empty bands raised by HSE06's shift. Tauc's line is fitted where α is 30,000 to 200,000 per cm, and no gap is given where it ends well below the cells' lowest transitions. The index is at 633 nm, from ε∞ in a finite field, with that spectrum's dispersion.", "check_against_measurements": {"summary": "Against measurements on dense films and bulk glasses of oxides and oxynitrides, this method's mean error, and its root-mean-square error in a change, were: density 1% low and 5% (45 cases); Young's modulus 18% low and 21% (29 cases); index 1% high and 3% (34 cases); dielectric constant κ 3% low and 37% (76 cases); Tauc gap 13% low and 23% (31 cases, and 1 with no value). Over amorphous materials of all sorts, they were 1% high and 2% for 50 bond lengths, and 1% high and 13% for 53 coordination numbers. No formation energy or thermal conductivity was compared.", "properties": {"density": {"bar": "met", "least_change_taken_as_resolved": "12%"}, "Young's modulus": {"bar": "missed, with an error in a change of 21% (23% among films), against a bar of 11% and 64% for predicting no change", "least_change_taken_as_resolved": "26%"}, "refractive index": {"bar": "missed, with an error in a change of 4.1% among films, against a bar of 3.5% and 19% for predicting no change", "least_change_taken_as_resolved": "7%"}, "dielectric constant κ": {"bar": "missed, with an error in a change of 37% (45% among films), against a bar of 15% and 90% for predicting no change", "least_change_taken_as_resolved": "57%"}, "Tauc gap": {"bar": "missed, with an error in a change of 23%, against a bar of 9% and 39% for predicting no change", "least_change_taken_as_resolved": "26%"}, "mean bond length": {"bar": "missed, with an error in a change of 2.7% among films, against a bar of 2% and 22% for predicting no change", "least_change_taken_as_resolved": "4%"}, "mean coordination number": {"bar": "missed, with an error in a change of 13% (15% among films), against a bar of 10% and 69% for predicting no change", "least_change_taken_as_resolved": "17%"}}}, "density_g_per_cm3": {"mean": 7.024, "standard_error": 0.082, "cells": 6}, "youngs_modulus_gpa": {"mean": 136.583, "standard_error": 7.798, "cells": 6}, "refractive_index": {"mean": 2.201, "standard_error": 0.017, "cells": 4}, "static_dielectric_constant": {"mean": 16.968, "standard_error": 0.883, "cells": 4}, "tauc_gap_ev": {"mean": 3.531, "standard_error": 0.059, "cells": 4}, "mean_coordination": {"mean": 5.007, "standard_error": 0.042, "cells": 6}, "mean_bond_length_angstrom": {"mean": 2.096, "standard_error": 0.005, "cells": 6}, "formation_energy_ev_per_atom": {"mean": -2.41, "standard_error": 0.007, "cells": 6}, "reuss_lower_bound_on_youngs_modulus_gpa": 120.332, "neighbours": {"Hf": {"N": {"number": 2.866, "median_distance_angstrom": 2.111}, "O": {"number": 2.515, "median_distance_angstrom": 2.121}}, "Mg": {"N": {"number": 1.925, "median_distance_angstrom": 2.128}, "O": {"number": 2.709, "median_distance_angstrom": 2.033}}, "N": {"Hf": {"number": 2.595, "median_distance_angstrom": 2.111}, "Mg": {"number": 1.743, "median_distance_angstrom": 2.128}}, "O": {"Hf": {"number": 1.872, "median_distance_angstrom": 2.121}, "Mg": {"number": 2.017, "median_distance_angstrom": 2.033}}}, "spectrum": {"note": "Near and below the gap it includes the defect states that so fast a quench leaves.", "photon_energy_ev": [2.5, 3.0, 3.5, 4.0, 4.5, 5.0, 5.5, 6.0, 6.5], "epsilon_2": [0.0, 0.017, 0.074, 0.368, 1.177, 2.503, 3.661, 4.698, 5.159]}, "notes_on_the_results": {"remarks": ["1 of the 6 melts showed Bragg peaks at first, and ended amorphous only when cooled again, faster.", "HSE06's highest filled and lowest empty levels at Γ, which may be a defect's, lie 3.38, 3.49, 3.01, 3.02 eV apart in the cells. It puts the six levels on each side of the gap 0.79 eV further apart, on average, than r²SCAN does.", "Tauc's line is fitted to the cells' mean r²SCAN spectrum of independent electrons, raised by that much, where α is 30,000 to 200,000 cm⁻¹. α first reaches 10,000 cm⁻¹ at 3.75 eV and 100,000 cm⁻¹ at 4.50 eV.", "The cells' own indices are 2.183, 2.229, 2.231, 2.160, and those cells' mean density is 6.990 g/cm³."]}, "run_times": ["melt and quench on the learned potential PET-MAD-S 1.6 (with VASP's single points, to correct its pressure), 6 runs (98 to 102 atoms): 5,808 to 10,909 s each on 4 vCPUs (AMD EPYC).", "r²SCAN+rVV10 relaxation in VASP, 6 runs (98 to 102 atoms): 221 to 1,416 s each on 16 vCPUs (AMD EPYC, Intel Xeon).", "r²SCAN response to a field in VASP, 4 runs (98 to 102 atoms): 922 to 1,406 s each on 16 vCPUs (AMD EPYC, Intel Xeon).", "r²SCAN+rVV10 force constants in VASP, 4 runs (98 to 102 atoms): 556 to 882 s each on 16 vCPUs (AMD EPYC).", "r²SCAN+rVV10 elastic constants in VASP, 6 runs (98 to 102 atoms): 860 to 1,191 s each on 16 vCPUs (AMD EPYC, Intel Xeon).", "HSE06 levels in VASP, 4 runs (98 to 102 atoms): 140 to 197 s each on 16 vCPUs (AMD EPYC, Intel Xeon).", "r²SCAN optical spectrum in VASP, 4 runs (98 to 102 atoms): 536 to 744 s each on 16 vCPUs (AMD EPYC, Intel Xeon)."]}